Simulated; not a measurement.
{"material": "Ge₀.₈₇₅Sn₀.₁₂₅/GaAs on AlAs₀.₈₁₂₅Sb₀.₁₈₇₅(110)", "family": "junctions between semiconductors of different families", "design": {"substrate": "AlAs0.8125Sb0.1875", "face": "110", "first": "Ge0.875Sn0.125", "second": "GaAs"}, "junction": "Ge₀.₈₇₅Sn₀.₁₂₅/GaAs on AlAs₀.₈₁₂₅Sb₀.₁₈₇₅(110)", "substrate": "AlAs0.8125Sb0.1875", "face": "110", "method": "VASP. Each layer is strained to the substrate's lattice and relaxed in r²SCAN+rVV10. Its band edges are HSE06's, plus the shift that spin–orbit coupling gives the valence edge in r²SCAN. A superlattice of the two, relaxed in r²SCAN, lines them up. An alloy's conduction edge is the centre of its lowest unfolded valley. Its valence edge comes from the centre of its cell's three top levels, split again by the standard three-band formula, with its parents' calculated splitting under this strain and the cell's own strength of spin–orbit coupling.", "check_against_measurements": {"summary": "Against 14 measured junctions between families, the barrier for holes missed by 0.38 eV on average and by up to 0.75. Ten have germanium or its tin alloy as one side, six of them from one laboratory, and all ten steps came out too large in size. Only two join a III–V to a II–VI, and both came out about 0.2 eV too small. The other two, with silicon and copper chloride, came out 0.6 eV too small, and silicon-rich layers were left out of these rules after that was seen. Ten were measured on (001), where the offset depends on the interface's make-up, and all were calculated on (110). Barriers for electrons missed by 0.34 on average, their changes were no better than predicting none, and the gaps weren't scored.", "properties": {"barrier for holes": {"bar": "missed, with values 0.38 eV off on average against a bar of 0.34, though its error in a change is 0.17 where predicting no change has 0.49", "least_change_taken_as_resolved": "0.65 eV"}}, "failed": {"barrier for electrons": "an error in a change of 0.34 eV, against a bar of 0.17 and 0.33 for predicting no change"}}, "limits": "The atoms are at rest and the interfaces abrupt. Each layer is taken as coherent and uniform, whether or not it could be grown so. This method's gaps are mostly too small, by up to about 0.3 eV in cubic III–V compounds, 0.5 in cubic II–VI ones and 0.9 in ZnO, so it can close a narrow gap that is really open. Real interfaces between families mix and dope each other, which is left out. Against the centre of the top levels in cells of 256 atoms, in r²SCAN without spin–orbit coupling, an alloy's valence edge was mostly within 0.04 eV, but up to 0.12 too low in alloys of very unlike anions, whose highest, partly localised level lay up to 0.18 above it. The small cell also mixes the valleys, so the conduction edge can lie 0.3 eV above the cell's lowest level, and is then uncertain by about 0.1.", "definition": "A barrier is the step in energy that a carrier meets in passing from the first layer into the second, as the mean of the superlattice's two interfaces. For electrons it is the second layer's conduction edge less the first's, and for holes the first layer's valence edge less the second's.", "barriers_eV": {"HSE06": {"electrons": 0.034, "holes": 0.591}, "HSE06 with spin–orbit coupling": {"electrons": 0.034, "holes": 0.645}}, "alignment_as_calculated": "of type I, with both carriers in the first layer, though its smaller barrier is near enough to zero for the method's error to change the type", "first_layer": {"material": "Ge0.875Sn0.125", "cell": "one special quasirandom structure of 32 atoms", "unstrained_a_by_Vegards_law_A": 5.761, "mean_strain_in_plane_percent": -0.03, "strain_along_growth_axis_percent": 0.2, "mean_tensile_stress_in_plane_GPa": -0.2, "mean_bond_lengths_A": {"Ge–Ge": 2.466, "Ge–Sn": 2.59, "Sn–Sn": 2.713}, "band_gap_eV": {"HSE06": 0.387, "HSE06 with spin–orbit coupling": 0.272}, "HSE06_valleys_above_conduction_edge_eV": {"Γ": [0.0], "L": [0.23, 0.17, 0.17, 0.17], "Δ": [0.58, 0.57, 0.52], "X": [0.73, 0.67, 0.67]}, "splitting_of_top_two_valence_bands_from_its_parents_under_this_strain_eV": 0.003, "small_cells_own_highest_level_above_the_valence_edge_eV": 0.022, "structure_before_relaxing": {"cell_A": [[8.144, 0.0, 0.0], [0.0, 11.518, 0.0], [0.0, 0.0, 8.149]], "symbols": ["Ge", "Ge", "Ge", "Ge", "Ge", "Ge", "Ge", "Sn", "Ge", "Ge", "Ge", "Ge", "Ge", "Sn", "Ge", "Sn", "Ge", "Ge", "Ge", "Ge", "Ge", "Ge", "Ge", "Ge", "Ge", "Ge", "Ge", "Ge", "Ge", "Ge", "Sn", "Ge"], "positions_A": [[0.0, 0.0, 1.019], [0.0, 1.44, 3.056], [2.036, 2.88, 3.056], [2.036, 4.319, 1.019], [0.0, 0.0, 5.093], [0.0, 1.44, 7.13], [2.036, 2.88, 7.13], [2.036, 4.319, 5.093], [0.0, 5.759, 1.019], [0.0, 7.199, 3.056], [2.036, 8.638, 3.056], [2.036, 10.078, 1.019], [0.0, 5.759, 5.093], [0.0, 7.199, 7.13], [2.036, 8.638, 7.13], [2.036, 10.078, 5.093], [4.072, 0.0, 1.019], [4.072, 1.44, 3.056], [6.108, 2.88, 3.056], [6.108, 4.319, 1.019], [4.072, 0.0, 5.093], [4.072, 1.44, 7.13], [6.108, 2.88, 7.13], [6.108, 4.319, 5.093], [4.072, 5.759, 1.019], [4.072, 7.199, 3.056], [6.108, 8.638, 3.056], [6.108, 10.078, 1.019], [4.072, 5.759, 5.093], [4.072, 7.199, 7.13], [6.108, 8.638, 7.13], [6.108, 10.078, 5.093]]}, "structure_after_relaxing": {"cell_A": [[8.144, 0.0, 0.0], [0.0, 11.518, 0.0], [0.0, 0.0, 8.163]], "symbols": ["Ge", "Ge", "Ge", "Ge", "Ge", "Ge", "Ge", "Sn", "Ge", "Ge", "Ge", "Ge", "Ge", "Sn", "Ge", "Sn", "Ge", "Ge", "Ge", "Ge", "Ge", "Ge", "Ge", "Ge", "Ge", "Ge", "Ge", "Ge", "Ge", "Ge", "Sn", "Ge"], "positions_A": [[0.001, 0.001, 1.041], [-0.014, 1.463, 3.032], [2.05, 2.785, 2.978], [2.051, 4.264, 1.055], [-0.065, 0.1, 5.085], [-0.032, 1.439, 7.175], [2.033, 2.806, 7.231], [2.045, 4.277, 5.075], [-0.003, 5.632, 1.118], [-0.034, 7.191, 3.019], [2.034, 8.558, 2.979], [2.057, 10.085, 1.043], [-0.084, 5.738, 4.987], [0.053, 7.116, 7.168], [2.131, 8.627, 7.238], [2.052, 10.09, 5.092], [4.077, 0.022, 1.055], [4.084, 1.462, 3.031], [6.088, 2.881, 3.045], [6.093, 4.291, 1.04], [4.138, 0.122, 5.072], [4.101, 1.442, 7.175], [6.107, 2.904, 7.162], [6.085, 4.304, 5.085], [4.077, 5.713, 1.04], [4.101, 7.201, 3.032], [6.106, 8.672, 3.037], [6.098, 10.178, 1.12], [4.138, 5.816, 5.09], [4.038, 7.127, 7.179], [6.034, 8.754, 7.147], [6.095, 10.191, 4.99]]}}, "second_layer": {"material": "GaAs", "cell": "four atoms", "unstrained_a_by_Vegards_law_A": 5.651, "mean_strain_in_plane_percent": 1.91, "strain_along_growth_axis_percent": -0.96, "mean_tensile_stress_in_plane_GPa": 3.0, "mean_bond_lengths_A": {"Ga–As": 2.471}, "band_gap_eV": {"HSE06": 1.012, "HSE06 with spin–orbit coupling": 0.951}, "HSE06_valleys_above_conduction_edge_eV": {"Γ": [0.0], "L": [0.38, 0.38, 0.64, 0.64], "Δ": [0.88, 0.88, 0.92], "X": [0.93, 0.93, 0.89]}, "r2SCAN_splitting_of_top_two_valence_bands_eV": 0.166, "structure_before_relaxing": {"cell_A": [[4.072, 0.0, 0.0], [0.0, 5.759, 0.0], [0.0, 0.0, 3.951]], "symbols": ["Ga", "As", "Ga", "As"], "positions_A": [[0.0, 0.0, 0.988], [0.0, 1.44, 2.963], [2.036, 2.88, 2.963], [2.036, 4.319, 0.988]]}, "structure_after_relaxing": {"cell_A": [[4.072, 0.0, 0.0], [0.0, 5.759, 0.0], [0.0, 0.0, 3.958]], "symbols": ["Ga", "As", "Ga", "As"], "positions_A": [[0.0, -0.01, 0.989], [-0.0, 1.45, 2.968], [2.036, 2.87, 2.968], [2.036, 4.329, 0.989]]}}, "superlattice_before_relaxing": {"cell_A": [[8.144, 0.0, 0.0], [0.0, 11.518, 0.0], [0.0, 0.0, 32.158]], "symbols": ["Ge", "Ge", "Ge", "Ge", "Ge", "Ge", "Ge", "Sn", "Ge", "Ge", "Ge", "Ge", "Ge", "Sn", "Ge", "Sn", "Ge", "Ge", "Ge", "Ge", "Ge", "Ge", "Ge", "Ge", "Ge", "Ge", "Ge", "Ge", "Ge", "Ge", "Sn", "Ge", "Ge", "Ge", "Ge", "Ge", "Ge", "Ge", "Ge", "Sn", "Ge", "Ge", "Ge", "Ge", "Ge", "Sn", "Ge", "Sn", "Ge", "Ge", "Ge", "Ge", "Ge", "Ge", "Ge", "Ge", "Ge", "Ge", "Ge", "Ge", "Ge", "Ge", "Sn", "Ge", "Ga", "As", "Ga", "As", "Ga", "As", "Ga", "As", "Ga", "As", "Ga", "As", "Ga", "As", "Ga", "As", "Ga", "As", "Ga", "As", "Ga", "As", "Ga", "As", "Ga", "As", "Ga", "As", "Ga", "As", "Ga", "As", "Ga", "As", "Ga", "As", "Ga", "As", "Ga", "As", "Ga", "As", "Ga", "As", "Ga", "As", "Ga", "As", "Ga", "As", "Ga", "As", "Ga", "As", "Ga", "As", "Ga", "As", "Ga", "As", "Ga", "As", "Ga", "As"], "positions_A": [[0.001, 0.001, 1.041], [8.13, 1.463, 3.032], [2.05, 2.785, 2.978], [2.051, 4.264, 1.055], [8.079, 0.1, 5.085], [8.113, 1.439, 7.175], [2.033, 2.806, 7.231], [2.045, 4.277, 5.075], [8.141, 5.632, 1.118], [8.111, 7.191, 3.019], [2.034, 8.558, 2.979], [2.057, 10.085, 1.043], [8.061, 5.738, 4.987], [0.053, 7.116, 7.168], [2.131, 8.627, 7.238], [2.052, 10.09, 5.092], [4.077, 0.022, 1.055], [4.084, 1.462, 3.031], [6.088, 2.881, 3.045], [6.093, 4.291, 1.04], [4.138, 0.122, 5.072], [4.101, 1.442, 7.175], [6.107, 2.904, 7.162], [6.085, 4.304, 5.085], [4.077, 5.713, 1.04], [4.101, 7.201, 3.032], [6.106, 8.672, 3.037], [6.098, 10.178, 1.12], [4.138, 5.816, 5.09], [4.038, 7.127, 7.179], [6.034, 8.754, 7.147], [6.095, 10.191, 4.99], [0.001, 0.001, 9.204], [8.13, 1.463, 11.196], [2.05, 2.785, 11.141], [2.051, 4.264, 9.218], [8.079, 0.1, 13.249], [8.113, 1.439, 15.339], [2.033, 2.806, 15.394], [2.045, 4.277, 13.238], [8.141, 5.632, 9.281], [8.111, 7.191, 11.182], [2.034, 8.558, 11.143], [2.057, 10.085, 9.206], [8.061, 5.738, 13.151], [0.053, 7.116, 15.331], [2.131, 8.627, 15.401], [2.052, 10.09, 13.256], [4.077, 0.022, 9.219], [4.084, 1.462, 11.195], [6.088, 2.881, 11.208], [6.093, 4.291, 9.203], [4.138, 0.122, 13.235], [4.101, 1.442, 15.338], [6.107, 2.904, 15.326], [6.085, 4.304, 13.248], [4.077, 5.713, 9.204], [4.101, 7.201, 11.196], [6.106, 8.672, 11.2], [6.098, 10.178, 9.283], [4.138, 5.816, 13.253], [4.038, 7.127, 15.342], [6.034, 8.754, 15.31], [6.095, 10.191, 13.153], [0.0, 11.508, 17.316], [0.0, 1.45, 19.295], [2.036, 2.87, 19.295], [2.036, 4.329, 17.316], [0.0, 11.508, 21.274], [0.0, 1.45, 23.253], [2.036, 2.87, 23.253], [2.036, 4.329, 21.274], [0.0, 11.508, 25.232], [0.0, 1.45, 27.21], [2.036, 2.87, 27.21], [2.036, 4.329, 25.232], [0.0, 11.508, 29.189], [0.0, 1.45, 31.168], [2.036, 2.87, 31.168], [2.036, 4.329, 29.189], [0.0, 5.749, 17.316], [0.0, 7.209, 19.295], [2.036, 8.629, 19.295], [2.036, 10.088, 17.316], [0.0, 5.749, 21.274], [0.0, 7.209, 23.253], [2.036, 8.629, 23.253], [2.036, 10.088, 21.274], [0.0, 5.749, 25.232], [0.0, 7.209, 27.21], [2.036, 8.629, 27.21], [2.036, 10.088, 25.232], [0.0, 5.749, 29.189], [0.0, 7.209, 31.168], [2.036, 8.629, 31.168], [2.036, 10.088, 29.189], [4.072, 11.508, 17.316], [4.072, 1.45, 19.295], [6.108, 2.87, 19.295], [6.108, 4.329, 17.316], [4.072, 11.508, 21.274], [4.072, 1.45, 23.253], [6.108, 2.87, 23.253], [6.108, 4.329, 21.274], [4.072, 11.508, 25.232], [4.072, 1.45, 27.21], [6.108, 2.87, 27.21], [6.108, 4.329, 25.232], [4.072, 11.508, 29.189], [4.072, 1.45, 31.168], [6.108, 2.87, 31.168], [6.108, 4.329, 29.189], [4.072, 5.749, 17.316], [4.072, 7.209, 19.295], [6.108, 8.629, 19.295], [6.108, 10.088, 17.316], [4.072, 5.749, 21.274], [4.072, 7.209, 23.253], [6.108, 8.629, 23.253], [6.108, 10.088, 21.274], [4.072, 5.749, 25.232], [4.072, 7.209, 27.21], [6.108, 8.629, 27.21], [6.108, 10.088, 25.232], [4.072, 5.749, 29.189], [4.072, 7.209, 31.168], [6.108, 8.629, 31.168], [6.108, 10.088, 29.189]]}, "superlattice_after_relaxing": {"cell_A": [[8.144, 0.0, 0.0], [0.0, 11.518, 0.0], [0.0, 0.0, 32.158]], "symbols": ["Ge", "Ge", "Ge", "Ge", "Ge", "Ge", "Ge", "Sn", "Ge", "Ge", "Ge", "Ge", "Ge", "Sn", "Ge", "Sn", "Ge", "Ge", "Ge", "Ge", "Ge", "Ge", "Ge", "Ge", "Ge", "Ge", "Ge", "Ge", "Ge", "Ge", "Sn", "Ge", "Ge", "Ge", "Ge", "Ge", "Ge", "Ge", "Ge", "Sn", "Ge", "Ge", "Ge", "Ge", "Ge", "Sn", "Ge", "Sn", "Ge", "Ge", "Ge", "Ge", "Ge", "Ge", "Ge", "Ge", "Ge", "Ge", "Ge", "Ge", "Ge", "Ge", "Sn", "Ge", "Ga", "As", "Ga", "As", "Ga", "As", "Ga", "As", "Ga", "As", "Ga", "As", "Ga", "As", "Ga", "As", "Ga", "As", "Ga", "As", "Ga", "As", "Ga", "As", "Ga", "As", "Ga", "As", "Ga", "As", "Ga", "As", "Ga", "As", "Ga", "As", "Ga", "As", "Ga", "As", "Ga", "As", "Ga", "As", "Ga", "As", "Ga", "As", "Ga", "As", "Ga", "As", "Ga", "As", "Ga", "As", "Ga", "As", "Ga", "As", "Ga", "As", "Ga", "As"], "positions_A": [[-0.017, -0.006, 1.072], [8.115, 1.54, 3.005], [2.04, 2.87, 2.897], [2.031, 4.376, 0.973], [8.08, 0.188, 5.063], [8.112, 1.521, 7.151], [2.031, 2.887, 7.213], [2.049, 4.324, 5.034], [8.127, 5.782, 1.037], [8.102, 7.292, 2.982], [2.032, 8.64, 2.971], [2.029, 10.099, 0.996], [8.065, 5.794, 4.923], [0.057, 7.187, 7.104], [2.13, 8.708, 7.216], [2.052, 10.177, 5.076], [4.082, -0.019, 1.055], [4.095, 1.537, 2.966], [6.094, 2.985, 3.026], [6.108, 4.356, 0.997], [4.131, 0.222, 5.032], [4.099, 1.525, 7.144], [6.107, 2.982, 7.15], [6.081, 4.373, 5.077], [4.085, 5.773, 1.074], [4.104, 7.29, 3.034], [6.101, 8.769, 3.012], [6.108, 10.094, 0.963], [4.133, 5.882, 5.068], [4.035, 7.204, 7.148], [6.036, 8.831, 7.109], [6.089, 10.29, 4.96], [-0.0, 0.079, 9.17], [8.13, 1.543, 11.156], [2.05, 2.87, 11.128], [2.049, 4.351, 9.2], [8.079, 0.186, 13.204], [8.107, 1.463, 15.312], [2.036, 2.819, 15.345], [2.046, 4.371, 13.232], [8.139, 5.722, 9.236], [8.112, 7.275, 11.141], [2.035, 8.639, 11.125], [2.054, 10.164, 9.186], [8.06, 5.836, 13.117], [0.051, 7.129, 15.349], [2.126, 8.65, 15.352], [2.05, 10.175, 13.24], [4.078, 0.097, 9.178], [4.084, 1.541, 11.151], [6.089, 2.963, 11.188], [6.093, 4.374, 9.184], [4.136, 0.208, 13.191], [4.111, 1.464, 15.317], [6.109, 2.932, 15.254], [6.086, 4.399, 13.221], [4.077, 5.796, 9.171], [4.101, 7.281, 11.157], [6.105, 8.751, 11.185], [6.099, 10.25, 9.257], [4.14, 5.914, 13.215], [4.042, 7.158, 15.332], [6.042, 8.788, 15.28], [6.094, 10.277, 13.143], [0.006, 11.509, 17.287], [0.016, 1.37, 19.33], [2.048, 2.771, 19.37], [2.06, 4.205, 17.388], [0.001, 11.423, 21.303], [0.001, 1.376, 23.278], [2.039, 2.798, 23.274], [2.037, 4.272, 21.309], [0.001, 11.44, 25.264], [-0.0, 1.379, 27.248], [2.037, 2.795, 27.22], [2.037, 4.256, 25.25], [0.001, 11.427, 29.226], [0.005, 1.404, 31.199], [2.035, 2.859, 31.213], [2.036, 4.247, 29.189], [0.008, 5.589, 17.402], [0.007, 7.114, 19.335], [2.04, 8.545, 19.309], [2.058, 10.066, 17.356], [0.0, 5.686, 21.326], [-0.001, 7.137, 23.303], [2.037, 8.552, 23.277], [2.035, 10.001, 21.293], [0.0, 5.674, 25.271], [-0.002, 7.137, 27.246], [2.036, 8.555, 27.222], [2.038, 10.019, 25.248], [-0.001, 5.658, 29.212], [0.002, 7.164, 31.163], [2.032, 8.61, 31.213], [2.036, 10.011, 29.195], [4.076, 11.532, 17.316], [4.063, 1.366, 19.362], [6.102, 2.755, 19.326], [6.089, 4.235, 17.354], [4.075, 11.409, 21.316], [4.074, 1.374, 23.282], [6.109, 2.798, 23.264], [6.112, 4.26, 21.281], [4.073, 11.44, 25.267], [4.073, 1.379, 27.248], [6.108, 2.798, 27.228], [6.109, 4.255, 25.248], [4.07, 11.426, 29.223], [4.063, 1.402, 31.193], [6.105, 2.831, 31.237], [6.107, 4.241, 29.214], [4.068, 5.683, 17.287], [4.07, 7.118, 19.3], [6.11, 8.529, 19.341], [6.102, 10.147, 17.487], [4.076, 5.683, 21.3], [4.076, 7.137, 23.286], [6.111, 8.554, 23.296], [6.113, 9.996, 21.315], [4.073, 5.676, 25.265], [4.074, 7.136, 27.249], [6.108, 8.559, 27.228], [6.109, 10.023, 25.26], [4.072, 5.66, 29.225], [4.067, 7.164, 31.19], [6.109, 8.589, 31.204], [6.107, 10.012, 29.202]]}, "run_times": ["r²SCAN+rVV10 relaxation of a strained layer in VASP, 2 runs (4 to 32 atoms): 139 to 2,692 s each on 16 vCPUs (AMD EPYC, Intel Xeon).", "r²SCAN and HSE06 levels of a strained layer in VASP, 2 runs (4 to 32 atoms): 147 to 4,947 s each on 16 vCPUs (AMD EPYC).", "r²SCAN levels of a strained layer, without and with spin–orbit coupling, in VASP, 2 runs (4 to 32 atoms): 45 to 790 s each on 16 vCPUs (AMD EPYC, Intel Xeon).", "r²SCAN relaxation of the superlattice in VASP (128 atoms): 2,414 s on 60 vCPUs (AMD EPYC)."]}